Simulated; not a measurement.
{"formula": "ZrTi4Pd5", "space_group": "P4/mmm", "property": "Bader charges", "method": {"name": "r²SCAN, with Bader's analysis of the density", "program": "our DFT code", "known_error": "In our tests on over 100 crystals, our DFT code's and VASP's mean charges of an element differed by 0.01 e in the median, and by about 0.3 e at most, in perchlorates, where our DFT code's match a calculation with all the electrons."}, "notes": ["Sites are numbered by element in the order of the structure's list, and are given only where an element's atoms differ by 0.05 e or more.", "A Bader charge is not an oxidation state: in a salt it's usually smaller, and in an alloy it also counts how the atoms share the space.", "Our own script averages the atoms' charges, and gives any maximum of the density on a bond between two like atoms of a non-metal or metalloid to those atoms.", "Electrons between the atoms, as in an electride, count as an atom's unless the density has a maximum there.", "The remaining notes are on the crystal's structure and ground state.", "r²SCAN can give a metal moments that are too large, or that the real one lacks, and can choose the wrong order."], "caution": "The crystal's structure or ground state is in some doubt; see the notes after the results.", "structure": {"cell": {"a": 2.881, "c": 19.254}, "sites": [["Zr", "1a", 0, 0, 0], ["Ti", "2g", 0, 0, 0.2055], ["Ti", "2g", 0, 0, 0.4019], ["Pd", "1d", 0.5, 0.5, 0.5], ["Pd", "2h", 0.5, 0.5, 0.1101], ["Pd", "2h", 0.5, 0.5, 0.3037]], "relaxed_in": "r²SCAN", "starting_structure": "a calculated one from the Alexandria database"}, "values": {"mean_charges_e": {"Zr": 1.14, "Ti": 1.29, "Pd": -1.26}, "charges_of_unlike_sites_e": {"Pd1": -1.29, "Pd2": -1.23, "Pd3": -1.27}, "mean_basin_volumes_Å3": {"Zr": 14.9, "Ti": 10.8, "Pd": 20.3}}, "ground_state": {"method": "r²SCAN", "program": "our DFT code", "energy_above_hull_meV_per_atom": 70, "magnetic_order": "antiferromagnetic", "kind_of_order_is_decided_in_this_method": false}, "notes_on_the_results": {"notes": ["The remaining notes are on the crystal's structure and ground state.", "The magnetic order is undecided, since the lowest states are too close to rank with confidence."]}, "run_times": {"this_property": ["Our DFT code, r²SCAN single point with Bader charges (20 atoms, 288 k-points, spin-polarised): 59 s on 16 vCPUs (Intel Xeon)."]}}